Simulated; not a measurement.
{"title": "First ligand exchange, on hydroxylated α-Al₂O₃(0001), with 15.3 bridging OH per nm²: SiH(NMe₂)₃ binds at O–H and loses NMe₂ as HNMe₂", "sort": "first ligand exchange", "process": "Steps of this sort occur in a precursor's half-cycle of atomic layer deposition. These molecules and this surface are one of many combinations that were calculated for comparison, and need not be a working process.", "equation": "O–H* + SiH(NMe₂)₃ → O–SiH(NMe₂)₂* + HNMe₂", "notation": "A star marks what is bound to the surface. NMe₂ is dimethylamido.", "surface": "hydroxylated α-Al₂O₃(0001), with 15.3 bridging OH per nm²", "molecules": ["SiH(NMe₂)₃, tris(dimethylamino)silane (3DMAS)", "HNMe₂, dimethylamine"], "series": [{"series": "on several surfaces: SiH(NMe₂)₃ binds at X–H and loses NMe₂ as HNMe₂", "what_changes": "the surface", "here": "hydroxylated α-Al₂O₃(0001), with 15.3 bridging OH per nm²"}, {"series": "on hydroxylated α-Al₂O₃(0001), with 15.3 bridging OH per nm²: SiHL₃ binds at O–H and loses L as HL", "what_changes": "the ligand L", "here": "NMe₂"}, {"series": "on hydroxylated α-Al₂O₃(0001), with 15.3 bridging OH per nm²: a precursor of Si binds at O–H and loses NMe₂ as HNMe₂", "what_changes": "the rest of the precursor", "here": "SiH(NMe₂)₃"}, {"series": "on hydroxylated α-Al₂O₃(0001), with 15.3 bridging OH per nm²: SiH(NMe₂)₃ loses one NMe₂ after another, the first as it arrives from the gas", "what_changes": "the number of ligands already lost", "here": 0}], "method": {"slab": "The slab was cut from the bulk crystal, with 4 Al–O₃–Al layers, of which the lowest is held. Each outer Al was replaced by three H. Its back is bare and relaxed. The cell has r²SCAN+rVV10's own lattice constants. For this record DFT relaxed all but the 35 held atoms of the slab's 154 (Al₄₉H₂₁O₈₄), in a periodic cell of 12.58 by 12.58 Å at 120° (1.37 nm²) that is 27.5 Å high.", "dft": "Plane-wave PAW DFT in our DFT code, with a cutoff of 540 eV (around which the plane waves fade out), the Γ point alone, Gaussian smearing of 0.01 eV and a dipole correction. Each gas is one molecule in a box, at the same cutoff. Structures were converged on r²SCAN+rVV10's own forces, to 0.03 eV/Å unless a doubt says otherwise, by our optimiser, in which a learned potential only chooses the next point. Each energy is then a single point with a search for lower electronic states, magnetic ones included. The values in HSE06-D3(BJ), rev-vdW-DF2, RPBE and ωB97M-V are such single points on r²SCAN+rVV10's structures, and not those methods' own minima or saddles. RPBE has no dispersion term, so can put a state that dispersion binds, as it does a large adsorbed molecule, far too high.", "search": "Paths were searched with the potential PET-MAD (PET-MAD-S 1.6, learned from r²SCAN without spin), with D3(BJ) added. From 18 choices of reacting atoms it relaxed 224 poses with the bonds half made, tried to climb from 33 of them to saddles, and drove the bonds from 20 other starts, and found 28 paths, repeats included. The choices were of these sorts: at an OH bonded to two Al, with that group's own hydrogen; at an OH bonded to two Al, with the proton of a neighbour, an OH bonded to two Al. A second learned potential made 186 further searches for saddles and relaxed 200 poses of the adsorbed gas. The path that is given began as the second potential's proposal. 8 of the lowest paths were then tried in DFT. The record gives one that runs downhill from the gas if there is one, and otherwise the lowest, preferring those without side reactions. Each saddle has a negative curvature in DFT, and was followed down on both sides. A lower path, or another reaction altogether, may exist. Any barrier between the gas and the path's start wasn't searched for in DFT.", "zero_point_terms": "They are harmonic, from the vibrations of 17 atoms at and around the reacting bonds, with all the others held. Each is for r²SCAN+rVV10's own states, and needn't suit a method whose value is between others. None is given for a value whose free molecule isn't wholly among those atoms.", "warnings": "The optimiser's points go through the program's interface for dynamics, which can warn of a trajectory's energy whenever the search jumps to an unrelated structure. A real change of electronic state at a given structure shows against its single point, and is then listed as a doubt."}, "known_errors": ["This sort of step missed our check against measurements. Against 4 measured apparent activation energies, of silanes with silica's OH and of water with Al–CH₃, with zero-point terms added, r²SCAN+rVV10 was off by 0.27 eV on average (31% of their mean size), and too low in 2. On the same structures the error was 0.26 eV (30%) in HSE06-D3(BJ), 0.28 eV (33%) in rev-vdW-DF2, 0.48 eV (56%) in RPBE. Of 5 differences over 0.3 eV between those cases, r²SCAN+rVV10 had the right sign in 3, and was off by 0.45 eV (55%) on average. One reference was measured in supercritical CO₂, and one is our slope through two measured rates. No barrier of a metal precursor, or on a nitride, was checked. As a rough test of energies, one molecule's ligand exchanges in r²SCAN+rVV10 released this share of a whole cycle's measured heat, which includes the film's condensation: 72% for Al₂O₃.", "In 97 random steps of this kind, searched with one potential, a second search with twice the tries found a path more than 0.1 eV lower, or one with no barrier, in 16, where barriers averaged 0.9 eV. Three slower ones hadn't ended, and neither search can find a mechanism that wasn't among its routes.", "On our structures, mostly of non-metals, VASP's single points repeated 133 of r²SCAN+rVV10's barriers to 0.008 eV on average (1% of their mean size), and 159 reaction energies to 0.012 eV (1%). A finer k-mesh moved such values by under 0.01 eV on average (under 1%), and by 0.17 eV at most.", "Energies are electronic ones, extrapolated to no smearing, with no zero-point, thermal or entropy terms and no spin–orbit coupling. They hold for this slab and coverage, and the slab's size wasn't varied for this case."], "reacting_bonds": {"site_and_mechanism": "at an OH bonded to two Al, with that group's own hydrogen", "bonds_to_form": ["H135–N167", "Si155–O114"], "bonds_to_break": ["O114–H135"], "bonds_free_to_break_or_stay": ["Si155–N167"]}, "outcome": "One saddle was found on the path.", "values": [{"quantity": "barrier", "definition": "The energy of the saddle less that of the adsorbed complex. The path itself starts 0.21 eV above the latter, and no barrier between those two was calculated. In RPBE, another of the path's saddles or minima gives a larger value, which is the one given.", "eV": {"r²SCAN+rVV10": 1.55, "HSE06-D3(BJ)": 1.65, "rev-vdW-DF2": 1.47, "RPBE": 1.98, "ωB97M-V": 1.49}, "agreement": "The slab's 4 methods with dispersion span 0.18 eV, or 12% of r²SCAN+rVV10's value.", "zero_point_term_to_add_eV": {"r²SCAN+rVV10": 0.03}}, {"quantity": "saddle's energy from the gas", "definition": "The energy of the saddle less that of the reactants apart. It's negative where the saddle lies below the gas's level.", "eV": {"r²SCAN+rVV10": 0.68, "HSE06-D3(BJ)": 0.66, "rev-vdW-DF2": 0.71, "RPBE": 2.51, "ωB97M-V": 0.6}, "agreement": "The slab's 4 methods with dispersion agree on the sign, and span 0.11 eV, or 16% of r²SCAN+rVV10's value. RPBE, without dispersion, has the same sign as r²SCAN+rVV10."}, {"quantity": "reverse barrier", "definition": "The energy of the saddle less that of the path's end.", "eV": {"r²SCAN+rVV10": 1.81, "HSE06-D3(BJ)": 1.92, "rev-vdW-DF2": 1.68, "RPBE": 1.77, "ωB97M-V": 1.81}, "agreement": "The slab's 4 methods with dispersion span 0.24 eV, or 13% of r²SCAN+rVV10's value.", "zero_point_term_to_add_eV": {"r²SCAN+rVV10": 0.04}}, {"quantity": "largest rise", "definition": "Each method's own largest rise from one state to a later one, between the reactants and the products, among the states that it calculated. In r²SCAN+rVV10 it's from the adsorbed complex to the saddle.", "eV": {"r²SCAN+rVV10": 1.55, "HSE06-D3(BJ)": 1.65, "rev-vdW-DF2": 1.47, "RPBE": 2.51, "ωB97M-V": 1.49}, "agreement": "The slab's 4 methods with dispersion span 0.18 eV, or 12% of r²SCAN+rVV10's value.", "zero_point_term_to_add_eV": {"r²SCAN+rVV10": 0.03}}, {"quantity": "adsorption energy", "definition": "The energy of the adsorbed complex less that of the reactants apart. It's negative where the gas binds, before it reacts. Places near the reacting sites were searched, and DFT also began from the lowest pose of a separate search over the whole face.", "eV": {"r²SCAN+rVV10": -0.87, "HSE06-D3(BJ)": -0.99, "rev-vdW-DF2": -0.76, "RPBE": 0.73, "ωB97M-V": -0.9}, "agreement": "The slab's 4 methods with dispersion agree on the sign, and span 0.23 eV, or 26% of r²SCAN+rVV10's value. RPBE, without dispersion, has the opposite sign to r²SCAN+rVV10."}, {"quantity": "reaction energy", "definition": "The energy of the products apart less that of the reactants apart. It's negative where the step releases energy. The surface after was relaxed from this path's end, and may not be in its lowest form.", "eV": {"r²SCAN+rVV10": -0.9, "HSE06-D3(BJ)": -1.04, "rev-vdW-DF2": -0.81, "RPBE": 0.29, "ωB97M-V": -0.95}, "agreement": "The slab's 4 methods with dispersion agree on the sign, and span 0.23 eV, or 26% of r²SCAN+rVV10's value. RPBE, without dispersion, has the opposite sign to r²SCAN+rVV10."}, {"quantity": "reaction energy to the lowest product found", "definition": "The same equation's energy, to the lowest product of a separate search over sites and conformers, which a learned potential proposed and DFT relaxed. No path to that product was calculated. This case's series take this value. Its route or site, before it relaxed: with the Si set on two O of the face's, in a search over the places beside its anchor. In it O124 is bonded to Si155, Al110 and Al103; Si155 is bonded to H156, O124, N167 and N176.", "eV": {"r²SCAN+rVV10": -1.02, "HSE06-D3(BJ)": -1.16, "rev-vdW-DF2": -0.93, "RPBE": 0.11, "ωB97M-V": -1.07}, "agreement": "The slab's 4 methods with dispersion agree on the sign, and span 0.23 eV, or 23% of r²SCAN+rVV10's value. RPBE, without dispersion, has the opposite sign to r²SCAN+rVV10."}, {"quantity": "reaction energy before anything leaves", "definition": "The energy of the path's end less that of the reactants apart.", "eV": {"r²SCAN+rVV10": -1.13, "HSE06-D3(BJ)": -1.26, "rev-vdW-DF2": -0.97, "RPBE": 0.73, "ωB97M-V": -1.22}, "agreement": "The slab's 4 methods with dispersion agree on the sign, and span 0.29 eV, or 26% of r²SCAN+rVV10's value. RPBE, without dispersion, has the opposite sign to r²SCAN+rVV10."}, {"quantity": "desorption energy of what leaves", "definition": "The energy of the products apart less that of the path's end. It includes the surface's relaxation afterwards, and no barrier to it was searched for.", "eV": {"r²SCAN+rVV10": 0.23, "HSE06-D3(BJ)": 0.22, "rev-vdW-DF2": 0.16, "RPBE": -0.45, "ωB97M-V": 0.27}, "agreement": "The slab's 4 methods with dispersion agree on the sign, and span 0.11 eV, or 48% of r²SCAN+rVV10's value. RPBE, without dispersion, has the opposite sign to r²SCAN+rVV10.", "zero_point_term_to_add_eV": {"r²SCAN+rVV10": -0.04}}], "notes": ["Where two minima follow each other on the path, the saddle between them wasn't located. They can differ in conformation or in bonding.", "No rate is given, since the barrier or the vibrations that were calculated don't support one."], "states": {"about": "All of these are r²SCAN+rVV10's, unless a key names another method. An atom's number is its place in the cell, and a bonded neighbour is any atom within about 1.3 times the sum of the covalent radii, which at a saddle can be a mere contact. Energies count from the surface before the step, with any arriving gas far away. An imaginary wavenumber is from DFT's curvature along a direction that the optimiser's model gave, so its size is a lower limit. Stiff vibrations are the harmonic ones above 1300 cm⁻¹, of the atoms around the reacting bonds alone. A slab's gap and edges are those of the whole thin slab at its k-points, surface states and underside included, so they aren't the material's own. Where a molecule has no bound empty level, its LUMO is a state of its box. The dipole is the whole cell's, and is positive where its positive end is on top.", "in_order": [{"state": "the surface before the step", "is": "a minimum", "lengths_Å": {"O114–H135": 0.96}, "stiff_vibrations_per_cm": [3836], "bonded_neighbours_Å": {"O114": "H135 0.96, Al110 1.83, Al100 1.94", "H135": "O114 0.96"}, "bader_charges_e": {"O114": -1.43, "H135": 0.57}, "gap_eV": {"r²SCAN+rVV10": 5.0, "HSE06-D3(BJ)": 5.69}, "band_edges_from_the_vacuum_eV": {"r²SCAN+rVV10": {"highest_filled": -5.57, "lowest_empty": -0.57}, "HSE06-D3(BJ)": {"highest_filled": -6.32, "lowest_empty": -0.63}}, "dipole_e_Å": 0.84}, {"state": "the arriving gas", "is": "a molecule of SiC₆H₁₉N₃", "lengths_Å": {"Si155–N167": 1.72}, "bonded_neighbours_Å": {"Si155": "H156 1.49, N158 1.71, N176 1.72, N167 1.72", "N167": "C168 1.45, C166 1.45, Si155 1.72"}, "bader_charges_e": {"Si155": 3.12, "N167": -1.53}, "homo_lumo_gap_eV": {"r²SCAN+rVV10": 4.7, "HSE06-D3(BJ)": 5.07}}, {"state": "the adsorbed complex", "is": "a minimum off the path, the lowest that was found with the gas whole, which may lie at another site", "energy_eV": -0.87, "lengths_Å": {"Si155–N167": 1.75, "N167–H134": 1.99, "N176–H147": 2.11}, "bonded_neighbours_Å": {"H134": "O113 0.98", "H147": "O120 0.97", "Si155": "H156 1.50, N158 1.70, N176 1.74, N167 1.75", "N167": "C166 1.47, C168 1.47, Si155 1.75", "N176": "C177 1.46, C175 1.46, Si155 1.74"}, "bader_charges_e": {"H134": 0.61, "H147": 0.6, "Si155": 3.11, "N167": -1.49, "N176": -1.51, "sum over the atoms from the gas": 0.05}, "gap_eV": {"r²SCAN+rVV10": 4.43, "HSE06-D3(BJ)": 5.02}, "dipole_e_Å": 0.54}, {"state": "the path's start", "is": "a minimum", "energy_eV": -0.66, "lengths_Å": {"H135–N167": 2.12, "Si155–O114": 3.99, "O114–H135": 0.97, "Si155–N167": 1.72}, "bonded_neighbours_Å": {"O114": "H135 0.97, Al110 1.81, Al100 1.91", "H135": "O114 0.97", "Si155": "H156 1.48, N167 1.72, N176 1.72, N158 1.74", "N167": "C168 1.45, C166 1.46, Si155 1.72"}, "bader_charges_e": {"O114": -1.47, "H135": 0.59, "Si155": 3.11, "N167": -1.54, "sum over the atoms from the gas": 0.03}, "gap_eV": {"r²SCAN+rVV10": 4.13, "HSE06-D3(BJ)": 4.66}, "dipole_e_Å": 1.03}, {"state": "the saddle", "is": "a saddle", "energy_eV": 0.68, "lengths_Å": {"H135–N167": 1.06, "Si155–O114": 2.57, "O114–H135": 1.78, "Si155–N167": 1.87}, "angles_deg": {"O114–H135–N167": 130, "Si155–N167–H135": 100, "H135–O114–Si155": 60, "N167–Si155–O114": 69}, "imaginary_wavenumber_per_cm": 98, "bonded_neighbours_Å": {"O114": "Al110 1.78, Al100 1.88", "H135": "N167 1.06", "Si155": "H156 1.45, N158 1.72, N176 1.74, N167 1.87", "N167": "H135 1.06, C168 1.48, C166 1.48, Si155 1.87"}, "bader_charges_e": {"O114": -1.61, "H135": 0.54, "Si155": 3.08, "N167": -1.38}, "gap_eV": {"r²SCAN+rVV10": 3.79, "HSE06-D3(BJ)": 4.38}, "dipole_e_Å": 1.38}, {"state": "intermediate 1", "is": "a minimum", "energy_eV": 0.31, "lengths_Å": {"H135–N167": 1.03, "Si155–O114": 1.79, "O114–H135": 2.12, "Si155–N167": 2.03}}, {"state": "the path's end", "is": "a minimum", "energy_eV": -1.13, "lengths_Å": {"H135–N167": 1.02, "Si155–O114": 1.64, "O114–H135": 4.34, "Si155–N167": 4.8}, "bonded_neighbours_Å": {"O114": "Si155 1.64, Al110 1.85, Al100 2.07", "H135": "N167 1.02", "Si155": "H156 1.48, O114 1.64, N158 1.75, N176 1.76", "N167": "H135 1.02, C168 1.45, C166 1.45"}, "bader_charges_e": {"O114": -1.69, "H135": 0.35, "Si155": 3.14, "N167": -1.06}, "gap_eV": {"r²SCAN+rVV10": 4.34, "HSE06-D3(BJ)": 4.92}, "dipole_e_Å": 0.68}, {"state": "the surface after the step", "is": "a minimum", "lengths_Å": {"Si155–O114": 1.63}, "stiff_vibrations_per_cm": [2256], "bonded_neighbours_Å": {"O114": "Si155 1.63, Al110 1.85, Al100 2.04", "Si155": "H156 1.47, O114 1.63, N158 1.74, N176 1.76"}, "bader_charges_e": {"O114": -1.7, "Si155": 3.15}, "gap_eV": {"r²SCAN+rVV10": 4.39, "HSE06-D3(BJ)": 4.96}, "band_edges_from_the_vacuum_eV": {"r²SCAN+rVV10": {"highest_filled": -4.98, "lowest_empty": -0.6}, "HSE06-D3(BJ)": {"highest_filled": -5.65, "lowest_empty": -0.69}}, "dipole_e_Å": 0.85}, {"state": "the leaving gas", "is": "a molecule of C₂H₇N", "lengths_Å": {"H135–N167": 1.01}, "bonded_neighbours_Å": {"H135": "N167 1.01", "N167": "H135 1.01, C166 1.45, C168 1.45"}, "bader_charges_e": {"H135": 0.34, "N167": -1.03}, "homo_lumo_gap_eV": {"r²SCAN+rVV10": 5.15, "HSE06-D3(BJ)": 5.6}}]}, "structures": {"about": "Positions in Å of the reacting groups and the atoms that hold them, with the vacuum along +z. The slab is periodic in its plane, so two bonded atoms may be printed a cell apart. The minima and saddles are r²SCAN+rVV10's.", "the path's start": "Al100 1.80 5.18 11.42; Al110 2.67 7.79 11.73; O114 1.55 6.67 12.60; H135 1.85 6.44 13.49; Si155 2.36 5.16 16.20; H156 3.59 4.65 15.55; C157 1.50 2.64 15.59; N158 1.10 4.03 15.82; C159 -0.13 4.08 16.59; H160 1.55 2.07 16.53; H161 2.49 2.62 15.12; H162 0.80 2.14 14.92; H163 -0.39 5.10 16.86; H164 -0.05 3.49 17.52; H165 -0.97 3.67 16.01; C166 2.83 7.81 15.80; N167 1.90 6.70 15.59; C168 0.53 7.16 15.41; H169 3.85 7.43 15.90; H170 2.60 8.38 16.72; H171 2.78 8.50 14.95; H172 0.51 7.93 14.63; H173 0.10 7.59 16.33; H174 -0.11 6.35 15.06; C175 3.61 4.37 18.54; N176 2.77 5.33 17.86; C177 2.01 6.16 18.77; H178 4.18 3.79 17.81; H179 3.04 3.66 19.16; H180 4.33 4.88 19.20; H181 2.68 6.74 19.43; H182 1.40 6.87 18.21; H183 1.34 5.58 19.42", "the saddle": "Al100 1.78 5.21 11.49; Al110 2.61 7.71 11.79; O114 1.53 6.63 12.70; H135 0.92 7.80 13.89; Si155 2.00 6.26 15.20; H156 3.28 6.36 14.51; C157 1.94 3.66 15.61; N158 1.10 4.79 15.21; C159 -0.31 4.53 15.43; H160 1.90 3.47 16.69; H161 2.98 3.84 15.33; H162 1.60 2.76 15.07; H163 -0.93 5.11 14.75; H164 -0.64 4.70 16.47; H165 -0.50 3.47 15.21; C166 1.64 8.96 15.49; N167 0.94 7.78 14.94; C168 -0.45 7.73 15.46; H169 2.65 9.01 15.09; H170 1.66 8.89 16.58; H171 1.10 9.86 15.19; H172 -0.89 8.72 15.39; H173 -0.45 7.40 16.50; H174 -1.02 7.04 14.84; C175 3.83 7.07 17.15; N176 2.57 6.45 16.83; C177 1.77 6.18 18.01; H178 4.44 7.18 16.25; H179 4.40 6.45 17.86; H180 3.72 8.06 17.61; H181 1.46 7.11 18.53; H182 0.87 5.63 17.74; H183 2.33 5.58 18.74", "the path's end": "Al100 1.81 5.15 11.41; Al110 2.70 7.77 11.75; O114 1.65 6.67 12.82; H135 -2.12 7.09 14.91; Si155 1.89 6.50 14.43; H156 3.33 6.34 14.77; C157 2.04 4.05 15.70; N158 1.17 5.04 15.07; C159 -0.22 4.82 15.43; H160 2.00 4.11 16.79; H161 3.07 4.19 15.37; H162 1.72 3.04 15.40; H163 -0.87 5.46 14.84; H164 -0.41 4.98 16.49; H165 -0.49 3.78 15.20; C166 -2.52 8.95 15.70; N167 -2.62 7.50 15.69; C168 -4.00 7.02 15.74; H169 -1.49 9.25 15.50; H170 -2.79 9.32 16.70; H171 -3.17 9.45 14.97; H172 -4.65 7.41 14.94; H173 -4.44 7.32 16.70; H174 -4.01 5.93 15.71; C175 2.39 8.90 15.52; N176 1.33 7.91 15.30; C177 0.63 7.70 16.57; H178 3.04 8.97 14.66; H179 2.99 8.65 16.41; H180 1.95 9.89 15.69; H181 0.36 8.67 17.00; H182 -0.30 7.15 16.44; H183 1.26 7.18 17.32"}, "run_times": ["search for the step's paths with the learned potential PET-MAD and D3(BJ) (183 atoms): 6,305 s on 16 vCPUs (Intel Xeon).", "first guesses at the step's saddles with the learned potential PET-MAD and D3(BJ) (183 atoms): 793 s on 16 vCPUs (AMD EPYC).", "searches for saddles and their ends with a learned potential, and not DFT, 3 runs (183 atoms): 50 to 319 s each on one shared H100.", "turning groups about their bonds, with no energies: 3 s on 4 vCPUs (Intel Xeon).", "relaxations with a learned potential, and not DFT, 2 runs (173 to 183 atoms): 35 to 54 s each on one shared H100.", "checks of the proposed structures with the learned potential PET-MAD and D3(BJ), 2 runs (183 atoms): 94 to 318 s each on 8 vCPUs (AMD EPYC).", "r²SCAN+rVV10 relaxation in our DFT code, with the learned potential PET-MAD choosing the steps, 12 runs (154 to 183 atoms): 34 to 239 s each on 16 vCPUs (AMD EPYC, AMD EPYC 9755, Intel Xeon).", "r²SCAN+rVV10 single point in our DFT code, with a search for lower electronic states, 16 runs (154 to 183 atoms): 51 to 117 s each on 16 vCPUs (AMD EPYC, AMD EPYC 9755, Intel Xeon).", "r²SCAN+rVV10 relaxation of a molecule in our DFT code, with the learned potential PET-MAD choosing the steps, 3 runs (10 to 29 atoms): 21 to 43 s each on 8 vCPUs (AMD EPYC).", "r²SCAN+rVV10 single point of a molecule in our DFT code, with a search for lower electronic states, 3 runs (10 to 29 atoms): 19 to 45 s each on 8 vCPUs (AMD EPYC, Intel Xeon).", "r²SCAN+rVV10 search for saddles and their ends in our DFT code, with the learned potential PET-MAD choosing the steps, 2 runs (183 atoms): 389 to 1,900 s each on 16 vCPUs (AMD EPYC, Intel Xeon).", "search for the lowest product with the learned potential PET-MAD and D3(BJ) (183 atoms): 631 s on 16 vCPUs (Intel Xeon).", "relaxations with the learned potential PET-MAD and D3(BJ) (173 atoms): 332 s on 16 vCPUs (Intel Xeon).", "rev-vdW-DF2 single point in our DFT code, with a search for lower electronic states, 2 runs (154 to 173 atoms): 34 to 68 s each on 16 vCPUs (AMD EPYC).", "RPBE single point in our DFT code, with a search for lower electronic states, 2 runs (154 to 173 atoms): 23 to 51 s each on 16 vCPUs (AMD EPYC).", "HSE06-D3(BJ) single point in our DFT code, with a search for lower electronic states (173 atoms): 19 s on one H100.", "ωB97M-V single point in our DFT code, with a search for lower electronic states (173 atoms): 31 s on one H100.", "rev-vdW-DF2 single point of a molecule in our DFT code, with a search for lower electronic states, 2 runs (10 to 29 atoms): 22 to 37 s each on 8 vCPUs (AMD EPYC, Intel Xeon).", "RPBE single point of a molecule in our DFT code, with a search for lower electronic states, 2 runs (10 to 29 atoms): 12 to 26 s each on 8 vCPUs (AMD EPYC).", "HSE06-D3(BJ) single point of a molecule in our DFT code, with a search for lower electronic states (29 atoms): 10 s on one H200.", "ωB97M-V single point of a molecule in our DFT code, with a search for lower electronic states (29 atoms): 14 s on one H200.", "HSE06-D3(BJ) single point of a molecule in our DFT code, with a search for lower electronic states (10 atoms): 31 s on 8 vCPUs (AMD EPYC).", "ωB97M-V single point of a molecule in our DFT code, with a search for lower electronic states (10 atoms): 66 s on 8 vCPUs (AMD EPYC).", "HSE06-D3(BJ) single point in our DFT code, with a search for lower electronic states (154 atoms): 17 s on one H200.", "ωB97M-V single point in our DFT code, with a search for lower electronic states (154 atoms): 31 s on one H200.", "rev-vdW-DF2 single points on 5 structures in our DFT code, with a search for lower electronic states (183 atoms): 491 s on 16 vCPUs (AMD EPYC 9755).", "RPBE single points on 5 structures in our DFT code, with a search for lower electronic states (183 atoms): 316 s on 16 vCPUs (AMD EPYC 9755).", "HSE06-D3(BJ) single points on 5 structures in our DFT code, with a search for lower electronic states (183 atoms): 2,480 s on 16 vCPUs (AMD EPYC 9755).", "ωB97M-V single points on 5 structures in our DFT code, with a search for lower electronic states (183 atoms): 5,019 s on 16 vCPUs (Intel Xeon 6975P-C).", "r²SCAN+rVV10 force constants by finite differences in our DFT code, 6 runs (154 to 183 atoms): 271 to 1,925 s each on 16 vCPUs (AMD EPYC, AMD EPYC 9755).", "r²SCAN+rVV10 force constants by finite differences in our DFT code, 2 runs (10 to 29 atoms): 249 to 1,021 s each on 8 vCPUs (AMD EPYC).", "search for paths from the adsorbed complex with the learned potential PET-MAD and D3(BJ) (183 atoms): 5,799 s on 8 vCPUs (AMD EPYC 9755).", "r²SCAN+rVV10 search for a saddle in our DFT code, with the learned potential PET-MAD choosing the steps (183 atoms): 193 s on 16 vCPUs (AMD EPYC 9755)."]}